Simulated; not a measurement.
{"formula": "ScPd2Cu", "space_group": "P4/mmm", "property": "relaxed structure and formation energy", "method": {"name": "r²SCAN", "program": "dft", "known_error": "On alloys and other crystals with few anions or none in our tests, it missed measured formation enthalpies by 0.05 eV per atom and volumes by 1.5% on average. Its competing phases and elements may have used one too. Put on one zero, their energies agreed within 0.13 meV per atom in nine of ten, but about one magnetic run in fifty ended in another state."}, "notes": ["A learned potential took the relaxation's first steps, and DFT finished it. No distortion of lower symmetry was looked for, except any that an order of spins or orbitals brings, so the crystal may be unstable against one.", "The hull is built from a list of measured and predicted phases of these elements, in the same method. Most of those were relaxed by a learned potential and then loosely by DFT, which in a few left the potential's cell as it was.", "In our tests the cohesive energies of 22 transition metals missed by 0.4 eV per atom on average, and a compound carries its elements' errors in proportion.", "The states at the Fermi level are averaged over about 0.1 eV.", "The formation energy is relative to hcp Sc (ferromagnetic in r²SCAN, unlike the real metal; the moments lower it by about 40 meV per atom), fcc Pd (ferromagnetic in r²SCAN, unlike the real metal; the moments lower it by about 10 meV per atom) and fcc Cu."], "structure": {"cell": {"a": 4.02, "c": 3.7}, "sites": [["Sc", "1a", 0, 0, 0], ["Pd", "2e", 0, 0.5, 0.5], ["Cu", "1c", 0.5, 0.5, 0]], "relaxed_in": "r²SCAN", "before_relaxation": {"source": "a calculated one from the Alexandria database", "space_group": "P4/mmm", "cell": {"a": 4.061, "c": 3.74}, "sites": [["Sc", "1a", 0, 0, 0], ["Pd", "2e", 0, 0.5, 0.5], ["Cu", "1c", 0.5, 0.5, 0]]}}, "values": {"formation_energy_eV_per_atom": -0.714, "energy_above_hull_meV_per_atom": 4, "cohesive_energy_eV_per_atom": 4.74, "band_gap_eV": 0.0, "states_at_fermi_level_per_eV_per_atom": 0.25, "unenhanced_sommerfeld_coefficient_mJ_per_K2_per_mol_of_atoms": 0.58, "density_g_per_cm3": 8.92, "volume_Å3_per_atom": 14.95, "magnetic_order": "none", "dimensions_of_bonding": 3, "is_polar": false, "nearest_neighbours_Å": {"Pd–Cu": 2.73, "Sc–Pd": 2.73}, "neighbours": {"Sc": "8 Pd at 2.73 Å and 4 Cu at 2.84 Å [cuboctahedron]", "Pd": "4 Sc at 2.73 Å, 4 Cu at 2.73 Å and 4 Pd at 2.84 Å [cuboctahedron]", "Cu": "8 Pd at 2.73 Å and 4 Sc at 2.84 Å [cuboctahedron]"}, "shortest_distances_of_other_pairs_Å": {"Sc–Sc": 3.7, "Cu–Cu": 3.7}, "lowest_mixture_of_other_formulas": [{"formula": "Sc2Pd5Cu", "space_group": "Pbam", "share_of_atoms": 0.667, "formation_energy_eV_per_atom": -0.832, "structure_is_by_analogy": true}, {"formula": "ScPdCu4", "space_group": "F-43m", "share_of_atoms": 0.25, "formation_energy_eV_per_atom": -0.35, "structure_is_from": "OQMD"}, {"formula": "ScPd", "space_group": "Pm-3m", "share_of_atoms": 0.083, "formation_energy_eV_per_atom": -0.908, "structure_is_from": "the Materials Project"}], "energy_above_that_mixture_meV_per_atom": 4}, "notes_on_the_results": {"notes": ["Learned potentials relaxed some other structures of this formula and put them higher, and DFT didn't calculate them. The nearest is in space group Fm-3m, and is estimated to lie about 70 meV per atom higher.", "The relaxed crystal is itself among the listed phases, one from Alexandria.", "No lower state came from starting with parallel spins.", "Its electrons could fill whole bands, but these overlap the next by at least 1.89 eV."]}, "run_times": {"relaxation_and_ground_state": ["The learned potential PET-MAD, first guess at the structure, which DFT may not use (4 atoms): 14 s on 4 vCPUs (AMD EPYC).", "r²SCAN single point, 4 runs (4 atoms): from 6 s (504 k-points, light settings) to 9 s (504 k-points, spin-polarised, light settings) on 4 vCPUs (AMD EPYC), summing to 31 s.", "r²SCAN relaxation (4 atoms, 600 k-points, 5 steps): 10 s on 4 vCPUs (AMD EPYC).", "r²SCAN relaxation (4 atoms, 3,528 k-points, 4 steps): 18 s on 16 vCPUs (AMD EPYC).", "r²SCAN single point with band energies (4 atoms, 686 k-points, bands at 326 k-points): 13 s on 4 vCPUs (AMD EPYC).", "Together these used 9.3 vCPU-minutes."]}}